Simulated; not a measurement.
{"subject": "ZnTe with Sb on 6.25% of the Te sites (1.1×10²¹ cm⁻³)", "series": ["Dopants on 6.25% of the Te sites of ZnTe (1.1×10²¹ cm⁻³)", "Sb on Te in ZnTe"], "host": {"name": "ZnTe", "space_group": "F-43m", "conventional_vectors_ang": {"a": [6.081, 0.0, 0.0], "b": [0.0, 6.081, 0.0], "c": [0.0, 0.0, 6.081]}, "about": "Its lattice was relaxed beforehand in our DFT code, with r²SCAN+rVV10.", "conduction_edge_at": "Γ", "valence_edge_at": "Γ"}, "cell": {"about": "One neutral dopant in a periodic cell with the undoped lattice, so the dopants form an ordered array, all of them substitutional, with no pairs, clusters or compensating defects. It doesn't show whether so much can be dissolved, or how much of it would be active in a real sample. In particular, one neutral dopant can't form a negative DX centre by taking another's electron.", "formula": "Zn16Te15Sb", "nearest_dopants_apart_ang": 10.5, "vectors_ang": [[-6.081, 6.081, 6.081], [6.081, -6.081, 6.081], [6.081, 6.081, -6.081]]}, "structure": {"method": "r²SCAN in VASP 6.6.1 (our patched build), on a k-mesh of 3×3×3, through Γ, with our own optimiser. PBEsol first relaxed 6 starts with no symmetry in a cell of 64 atoms: the dopant on its site, with its neighbours moved out or in, with a bond broken in either of two ways, and shaken. r²SCAN then relaxed the lowest few there, each with the symmetry that it nearly had, and the best once more with no symmetry and a bond stretched. The lowest, and up to three others that might be lower at this concentration, were then relaxed in this cell. A form with less symmetry is taken only if it's lower by about 0.03 eV. In r²SCAN, a dopant whose valence differs from the replaced atom's began with a moment, and unless one is given lost it, or was lower without it. A hybrid's own relaxation, which wasn't run, might trap a carrier that this leaves free.", "site": "Te site, beside 4 Zn", "point_group": "-43m", "keeps_the_site's_symmetry": true, "dopant's_move_ang": 0.0, "bonds_ang": ["Zn 2.570", "Zn 2.570", "Zn 2.570", "Zn 2.570"], "the_replaced_atom's_bonds_ang": ["Zn 2.633", "Zn 2.633", "Zn 2.633", "Zn 2.633"], "atoms_near_the_dopant_ang": ["Sb 0.000 0.000 0.000", "Zn -1.484 1.484 1.484", "Zn -1.484 -1.484 -1.484", "Zn 1.484 -1.484 1.484", "Zn 1.484 1.484 -1.484"]}, "lattice_strain": {"method": "r²SCAN in VASP 6.6.1 (our patched build): the doped cell's stress, less the undoped cell's and corrected for the plane waves' cutoff and the forces left on its atoms, over the host's stiffness. This is the strain that would free the cell, to first order, averaged over the dopant's orientations. It includes the free carriers' own effect. The bands below are at the undoped lattice, and the gap's further change is the undoped host's under this strain, in r²SCAN.", "known_error": "Against measured lattices, for 17 dopants in Si, Ge, diamond, GaAs, GaSb and two oxides, the median error in the strain over the dopants' density was 0.25 Å³, or 9%, with every sign right, which passed our check. In those oxides, Nb's in SrTiO₃ was 1% too large, and Sn's in In₂O₃ 37% too small. It has no layered host.", "mean_linear_strain_percent": -0.077, "linear_strain_over_the_dopants'_density_ang3": -0.69, "gap's_further_change_eV": 0.012}, "bands": {"method": "Each method is a self-consistent run in VASP 6.6.1 (our patched build) on the structure above, with a Gaussian smearing of 0.08 eV and no spin–orbit coupling. Our own script unfolds its orbitals by projecting them on the host's Bloch states. A doped cell's band edge is where most of the weight of the host's edge state has gone, so the dopant's own states may lie in the gap beyond it. Where the dopant splits degenerate states, an edge or valley is the mean of those that fold onto one k-point of the cell. Changes are from the same cell with no dopant, and an edge's own shift is against the mean potential at the cores of the host's atoms beyond the dopant's neighbours. A share on an atom is that of the weight within all the atoms' spheres. Carriers count as free where over half of their orbital (or 35%, if that gives a whole number of them) lies on the host's few states nearest the edge, or nearly all on its nearest dozen, and the edge itself holds some. Two filled orbitals that share one such state evenly count as one. The plane waves reach 430 eV, with the PAW files Sb_GW, Te_GW and Zn_GW. The undoped host's Fermi surface for that many carriers comes from fine k-meshes of its primitive cell, in the same method, at 0 K, and gives the rigid bands' values. The unfolded band's shift and slope at 4 pairs of k-points then give the values with the dopant, and those with the same carriers in a uniform background in its place. Those points lie away from the array's Bragg planes, on HSE06's surface for the nearest of 0.5, 1, 2 or 3 carriers in the cell. An ordered array also slows an orbital just by mixing in the host's states that it folds nearby, as a random alloy wouldn't. So the slope is divided by that which the same mixture of up to 14 of the nearest would have in the rigid bands. The Fermi level and the edges keep the array's repulsion between those states, except among nearly level ones, whose mean is taken. The optical mass is ne²/ε₀ωp², with ωp unscreened, so a measured plasma edge lies lower by about √ε∞. It has no enhancement by phonons. None of these functionals has the carriers' dynamical screening, which narrows a real doped crystal's gap, and only the hybrid has part of their exchange. The absorption edge is the lowest vertical transition that the carriers don't block, whether or not it's allowed, with no excitons or band tails. The band that holds no carriers is taken to shift as its edge does. The array folds host states near the valence edge onto each other, and the dopant's self-consistent potential mixes them. The scattering potential is the root-mean-square matrix element between those that first become nearly level, about 0.23 eV from the edge and 0.73 Å⁻¹ apart, times the cell's volume. Where a second band is nearly level at the same wavevector, the mean includes the element with it too, which may be zero by symmetry. In the Born approximation the rate of scattering between them goes as its square. It isn't a mobility, and says nothing of scattering between other states. It's left out where the dopant mixes them strongly with further levels. Levels are from the doped cell's valence edge, and their ranges are over the k-points that were run. The dopant's own are the states with over a quarter of their weight on it, within the energies that were looked at.", "known_error": "The masses missed our check against measured plasma energies: for 10 pairs of host and dopant, HSE06's median error was 32%, and the meta-GGAs' 19 to 34%. In HSE06, Mo in In₂O₃ got no mass, and counts as a miss. P in Ge was within 1%, Sn in In₂O₃ about 10% too light, C in GaAs 45% too heavy, and Nb in SrTiO₃ 65% too light. Two labs' masses for Al in ZnO themselves differ by a factor of 1.8. The rise of the absorption edge, or of the Fermi level over the valence edge, missed our check: for 10 donors in oxides and GaN, HSE06's was always above the measured one, by a median of 0.24 eV, or 82%, and the meta-GGAs' by 0.23 to 0.29 eV. It had the right order in 39 of the 41 pairs of one lab's samples that differ by over 0.05 eV. The gap's narrowing by carriers missed our check: for Si in β-Ga₂O₃ and Zn in GaAs, HSE06 gave only about 12% of that inferred from measurements, and the meta-GGAs about 5%. In our tests on F in ZnO and Al in Si, a cutoff of 620 eV with finer grids moved the meta-GGAs' change of gap, Fermi level and mass by at most 1%. For Al in 54 atoms of Si, a finer k-mesh moved HSE06's by 3%, 1% and under 1%. The array's shape matters. For 147 dopants in two shapes of cell, scaled to one concentration, r²SCAN's change of gap differed by a median of 0.012 eV (28% of it), and for one in ten by over 0.04 eV, or more than its own size. Between two shapes of cell, for 120 donors and acceptors in r²SCAN, the dopant's effect on the Fermi level differed by a median of 0.006 eV (2% of its depth), and for one in ten by over 0.04 eV (9%). Its effect on the mass differed by under 4% of the mass for nine in ten. ", "HSE06, a screened hybrid": {"k_mesh": "2×2×2, shifted off Γ", "spin": "It was run without spin.", "outcome": "Each dopant gives 1 free hole to the host's valence band, or 1.1×10²¹ cm⁻³.", "undoped_gap_eV": 2.283, "gap_change_eV": -0.142, "conduction_edge": {"shift_eV": 0.111, "weight_kept_percent": 99, "on_the_dopant_percent": 3.0}, "valence_edge": {"weight_kept_percent": 87, "on_the_dopant_percent": 16.0, "split_between": [{"shift_eV": -0.592, "weight_percent": 12}, {"weight_percent": 87}]}, "next_valleys": [{"band": "conduction", "at": "L", "from_the_edge_when_undoped_eV": 0.398, "change_eV": -0.031}], "free_holes": {"with_the_dopant": {"fermi_level_below_the_valence_edge_eV": 0.206, "fermi_level_below_the_conduction_edge_eV": 2.347, "optical_mass_in_electron_masses": 0.507, "unscreened_plasma_energy_eV": 1.74}, "undoped_in_a_uniform_background": {"gap_change_eV": -0.01, "fermi_level_below_the_valence_edge_eV": 0.26, "absorption_edge's_rise_eV": 0.44, "optical_mass_in_electron_masses": 0.527, "unscreened_plasma_energy_eV": 1.71}, "undoped_with_rigid_bands": {"fermi_level_below_the_valence_edge_eV": 0.255, "absorption_edge's_rise_eV": 0.445, "optical_mass_in_electron_masses": 0.527, "unscreened_plasma_energy_eV": 1.71, "states_at_the_fermi_level_per_eV_cm3": 6.8e+21}}, "band_at_the_fermi_surface": {"slope_over_the_undoped_band's": 1.04, "at_each_pair_of_k_points": [1.03, 1.05, 1.04, 1.03], "with_only_the_seven_nearest_put_down_to_the_array": 1.02, "with_the_array's_own_slowing": 0.9, "weight_kept_percent": 67, "on_the_dopant_percent": 20.0, "mostly_in_its_shell": "p", "on_the_replaced_atom_when_undoped_percent": 5.3}, "scattering_potential_for_holes_eV_ang3": 160.0, "dopant's_own_levels": [{"shell": "p", "range_at_its_few_k_points_eV": [-0.77, -0.77], "on_the_dopant_percent": 34}], "energies_looked_at_eV": [-1.3, 5.2], "notes": ["The mass with the dopant is rough, and may change much with the cell, since the band keeps only 67% of its weight at the sampled k-points.", "Its k-mesh is too coarse to give a wide band's mean level or filling, and may part one such band into several entries."]}, "r²SCAN, a meta-GGA": {"k_mesh": "6×6×6, shifted off Γ", "spin": "It was run without spin.", "outcome": "Each dopant gives 1 free hole to the host's valence band, or 1.1×10²¹ cm⁻³.", "undoped_gap_eV": 1.86, "gap_change_eV": -0.112, "conduction_edge": {"shift_eV": 0.125, "weight_kept_percent": 98, "on_the_dopant_percent": 2.7}, "valence_edge": {"shift_eV": 0.237, "weight_kept_percent": 87, "on_the_dopant_percent": 15.0, "split_between": [{"shift_eV": -0.566, "weight_percent": 12}, {"shift_eV": 0.237, "weight_percent": 87}]}, "next_valleys": [{"band": "conduction", "at": "L", "from_the_edge_when_undoped_eV": 0.355, "change_eV": -0.029}], "free_holes": {"with_the_dopant": {"fermi_level_below_the_valence_edge_eV": 0.203, "fermi_level_below_the_conduction_edge_eV": 1.951, "absorption_edge's_rise_eV": 0.278, "optical_mass_in_electron_masses": 0.522, "unscreened_plasma_energy_eV": 1.71}, "undoped_in_a_uniform_background": {"gap_change_eV": 0.02, "absorption_edge's_rise_eV": 0.457, "optical_mass_in_electron_masses": 0.541, "unscreened_plasma_energy_eV": 1.68}, "undoped_with_rigid_bands": {"fermi_level_below_the_valence_edge_eV": 0.252, "absorption_edge's_rise_eV": 0.438, "optical_mass_in_electron_masses": 0.536, "unscreened_plasma_energy_eV": 1.69, "states_at_the_fermi_level_per_eV_cm3": 7e+21}, "rigid_bands'_change_with_spin_orbit_coupling": {"fermi_level's_depth_eV": 0.173, "optical_mass_percent": 22}}, "band_at_the_fermi_surface": {"slope_over_the_undoped_band's": 1.03, "at_each_pair_of_k_points": [1.03, 1.04, 1.02, 1.02], "with_only_the_seven_nearest_put_down_to_the_array": 1.01, "with_the_array's_own_slowing": 0.88, "weight_kept_percent": 67, "on_the_dopant_percent": 20.0, "mostly_in_its_shell": "p", "on_the_replaced_atom_when_undoped_percent": 5.2}, "scattering_potential_for_holes_eV_ang3": 150.0, "dopant's_own_levels": [{"shell": "p", "lies": "in the valence band", "mean_eV": -0.66, "range_eV": [-0.93, -0.33], "filled_percent": 100, "on_the_dopant_percent": 31}], "energies_looked_at_eV": [-1.2, 4.8], "notes": ["The mass with the dopant is rough, and may change much with the cell, since the band keeps only 67% of its weight at the sampled k-points."]}, "TASK, a meta-GGA made for band gaps": {"k_mesh": "6×6×6, shifted off Γ", "spin": "It was run without spin.", "outcome": "Each dopant gives 1 free hole to the host's valence band, or 1.1×10²¹ cm⁻³.", "undoped_gap_eV": 2.618, "gap_change_eV": -0.131, "conduction_edge": {"shift_eV": 0.138, "weight_kept_percent": 98, "on_the_dopant_percent": 2.6}, "valence_edge": {"shift_eV": 0.269, "weight_kept_percent": 86, "on_the_dopant_percent": 16.0, "split_between": [{"shift_eV": -0.576, "weight_percent": 13}, {"shift_eV": 0.269, "weight_percent": 86}]}, "next_valleys": [{"band": "conduction", "at": "L", "from_the_edge_when_undoped_eV": 0.263, "change_eV": -0.029}], "free_holes": {"with_the_dopant": {"fermi_level_below_the_valence_edge_eV": 0.201, "fermi_level_below_the_conduction_edge_eV": 2.689, "optical_mass_in_electron_masses": 0.52, "unscreened_plasma_energy_eV": 1.72}, "undoped_in_a_uniform_background": {"gap_change_eV": 0.024, "fermi_level_below_the_valence_edge_eV": 0.257, "absorption_edge's_rise_eV": 0.453, "optical_mass_in_electron_masses": 0.536, "unscreened_plasma_energy_eV": 1.69}, "undoped_with_rigid_bands": {"fermi_level_below_the_valence_edge_eV": 0.258, "absorption_edge's_rise_eV": 0.43, "optical_mass_in_electron_masses": 0.532, "unscreened_plasma_energy_eV": 1.7, "states_at_the_fermi_level_per_eV_cm3": 6.8e+21}}, "band_at_the_fermi_surface": {"slope_over_the_undoped_band's": 1.02, "at_each_pair_of_k_points": [1.02, 1.04, 1.02, 1.02], "with_only_the_seven_nearest_put_down_to_the_array": 1.0, "with_the_array's_own_slowing": 0.87, "weight_kept_percent": 65, "on_the_dopant_percent": 21.0, "mostly_in_its_shell": "p", "on_the_replaced_atom_when_undoped_percent": 5.1}, "scattering_potential_for_holes_eV_ang3": 160.0, "dopant's_own_levels": [{"shell": "p", "lies": "in the valence band", "mean_eV": -0.64, "range_eV": [-0.93, -0.33], "filled_percent": 100, "on_the_dopant_percent": 31}], "energies_looked_at_eV": [-1.3, 5.7], "notes": ["The mass with the dopant is rough, and may change much with the cell, since the band keeps only 65% of its weight at the sampled k-points."]}, "LAK, a meta-GGA made for gaps and bonding": {"k_mesh": "6×6×6, shifted off Γ", "spin": "It was run without spin.", "outcome": "Each dopant gives 1 free hole to the host's valence band, or 1.1×10²¹ cm⁻³.", "undoped_gap_eV": 2.134, "gap_change_eV": -0.134, "conduction_edge": {"shift_eV": 0.12, "weight_kept_percent": 98, "on_the_dopant_percent": 2.7}, "valence_edge": {"shift_eV": 0.254, "weight_kept_percent": 86, "on_the_dopant_percent": 16.0, "split_between": [{"shift_eV": -0.556, "weight_percent": 13}, {"shift_eV": 0.254, "weight_percent": 86}]}, "next_valleys": [{"band": "conduction", "at": "L", "from_the_edge_when_undoped_eV": 0.256, "change_eV": -0.025}], "free_holes": {"with_the_dopant": {"fermi_level_below_the_valence_edge_eV": 0.2, "fermi_level_below_the_conduction_edge_eV": 2.2, "optical_mass_in_electron_masses": 0.53, "unscreened_plasma_energy_eV": 1.7}, "undoped_in_a_uniform_background": {"gap_change_eV": 0.005, "fermi_level_below_the_valence_edge_eV": 0.251, "absorption_edge's_rise_eV": 0.44, "optical_mass_in_electron_masses": 0.546, "unscreened_plasma_energy_eV": 1.68}, "undoped_with_rigid_bands": {"fermi_level_below_the_valence_edge_eV": 0.252, "absorption_edge's_rise_eV": 0.437, "optical_mass_in_electron_masses": 0.542, "unscreened_plasma_energy_eV": 1.68, "states_at_the_fermi_level_per_eV_cm3": 7e+21}}, "band_at_the_fermi_surface": {"slope_over_the_undoped_band's": 1.02, "at_each_pair_of_k_points": [1.02, 1.04, 1.02, 1.02], "with_only_the_seven_nearest_put_down_to_the_array": 1.0, "with_the_array's_own_slowing": 0.87, "weight_kept_percent": 65, "on_the_dopant_percent": 21.0, "mostly_in_its_shell": "p", "on_the_replaced_atom_when_undoped_percent": 5.1}, "scattering_potential_for_holes_eV_ang3": 160.0, "dopant's_own_levels": [{"shell": "p", "lies": "in the valence band", "mean_eV": -0.63, "range_eV": [-0.91, -0.32], "filled_percent": 100, "on_the_dopant_percent": 32}], "energies_looked_at_eV": [-1.2, 4.8], "notes": ["The mass with the dopant is rough, and may change much with the cell, since the band keeps only 65% of its weight at the sampled k-points."]}}, "run_times": ["PBEsol relaxation of a doped cell in VASP, 6 runs (64 atoms): 254 to 751 s each on 16 vCPUs (AMD EPYC, Intel Xeon).", "r²SCAN relaxation of a doped cell in VASP, 2 runs (64 atoms): 1,278 to 9,151 s each on 32 vCPUs (AMD EPYC, Intel Xeon).", "r²SCAN relaxation of a doped cell in VASP (32 atoms): 484 s on 16 vCPUs (AMD EPYC).", "r²SCAN bands of the doped cell in VASP (32 atoms): 609 s on 32 vCPUs (Intel Xeon).", "r²SCAN stress of the doped cell in VASP (32 atoms): 765 s on 16 vCPUs (AMD EPYC).", "r²SCAN stress of the undoped cell in VASP (32 atoms): 953 s on 16 vCPUs (AMD EPYC).", "r²SCAN bands of the undoped cell in VASP (32 atoms): 492 s on 32 vCPUs (AMD EPYC).", "r²SCAN bands of the undoped cell with carriers in a uniform background in VASP (32 atoms): 574 s on 32 vCPUs (AMD EPYC).", "TASK bands of the doped cell in VASP (32 atoms): 1,311 s on 32 vCPUs (AMD EPYC).", "TASK bands of the undoped cell in VASP (32 atoms): 635 s on 32 vCPUs (AMD EPYC).", "TASK bands of the undoped cell with carriers in a uniform background in VASP (32 atoms): 654 s on 32 vCPUs (AMD EPYC).", "LAK bands of the doped cell in VASP (32 atoms): 720 s on 32 vCPUs (AMD EPYC).", "LAK bands of the undoped cell in VASP (32 atoms): 545 s on 32 vCPUs (AMD EPYC).", "LAK bands of the undoped cell with carriers in a uniform background in VASP (32 atoms): 516 s on 32 vCPUs (Intel Xeon).", "HSE06 bands of the doped cell in VASP (32 atoms): 2,221 s on 32 vCPUs (AMD EPYC).", "HSE06 bands of the undoped cell in VASP (32 atoms): 2,771 s on 32 vCPUs (Intel Xeon).", "HSE06 bands of the undoped cell with carriers in a uniform background in VASP (32 atoms): 2,860 s on 32 vCPUs (AMD EPYC)."]}